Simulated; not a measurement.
{"formula": "Tl2CuPu3O12", "space_group": "C2/m", "property": "relaxed structure and formation energy", "method": {"name": "r²SCAN", "program": "dft", "known_error": "On compounds of Pa to Cm in our tests, with or without rVV10, it missed over 50 measured formation enthalpies by 0.07 to 0.08 eV per atom and 147 volumes by 2.2% on average."}, "notes": ["The values with spin–orbit coupling rest on a further run, with no atom moved and the spins started along c. All the others leave it out. With Pa to Cm we haven't tested the coupling's effect on the formation energy against measurement, and it can differ much between functionals and between programs.", "The hull is built from a list of measured and predicted phases of these elements, in the same method. Most of those were relaxed by a learned potential and then loosely by DFT, which in a few left the potential's cell as it was.", "In our tests the cohesive energies of 22 transition metals missed by 0.4 eV per atom on average, and a compound carries its elements' errors in proportion.", "In our tests the cohesive energies of Th to Cm missed by up to 1 eV per atom.", "Without spin–orbit coupling, which lowers free atoms of Tl, Pb, Bi and Po, the cohesive energy is too high.", "The density takes Pu's mass number as 244.", "A label such as Pu1 counts that element's sites, in the structure's order.", "The formation energy is relative to hcp Tl, fcc Cu, distorted δ-Pu (not its usual form, antiferromagnetic in r²SCAN, unlike the real metal) and O₂ molecules.", "Our list of phases has no other structure of this formula, so none was compared.", "r²SCAN binds monovalent Cu in oxides too weakly against divalent Cu and the metal, by about 0.1 eV for each Cu atom in our test against measurement. So it makes Cu₂O unstable against CuO and Cu, though the real one is stable.", "A partly filled 5f shell has several states in r²SCAN, and a calculation can end in one that is up to 0.1 eV per atom above the lowest, with another gap and another ranking of the magnetic orders. An order of the 5f electrons can distort a crystal far more here than it really does: in our tests it strained a cubic one by 3.5%.", "The moments on plutonium are the spins alone, without the orbital moment, which opposes the spin and is usually as large or larger. The real moments on plutonium, and their order, may be quite different, or they may vanish.", "Plutonium has no stable isotope, so this crystal is radioactive.", "Its gap is called direct or indirect in the zone of the magnetic cell, which is twice as large as the crystal's primitive cell and folds its bands. r²SCAN puts the filled 5f levels of plutonium too high and the empty ones too low, so the real gap may be much wider than r²SCAN's, as it was by 1.5 to 2 eV in our tests of three dioxides.", "r²SCAN can choose the wrong magnetic order, or give one to a crystal that really has none."], "caution": "Some of these results are doubtful; see the notes after them.", "values": {"formation_energy_eV_per_atom": -1.981, "energy_above_hull_meV_per_atom": 120, "cohesive_energy_eV_per_atom": 4.86, "band_gap_eV": 0.86, "gap_is_direct": false, "least_direct_gap_eV": 1.05, "density_g_per_cm3": 7.79, "volume_Å3_per_atom": 16.54, "magnetic_order": "antiferromagnetic", "kind_of_order_is_decided_in_this_method": false, "net_moment_μB_per_formula_unit": 0.0, "formation_energy_with_spin_orbit_eV_per_atom": -2.044, "band_gap_with_spin_orbit_eV": 0.79, "dimensions_of_bonding": 3, "is_polar": false, "nearest_neighbours_Å": {"Pu–O": 1.76, "Cu–O": 1.9, "Tl–O": 2.69}, "neighbours": {"Tl": "7 O at 2.69 to 3.19 Å", "Cu": "4 O at 1.90 Å [CuO₄ square]", "Pu1": "6 O (2 at 1.76 and 4 at 2.28 Å, the nearest two 180° apart) [PuO₆ octahedron, uneven bonds, angles 86 to 94°]", "Pu2": "6 O (2 at 1.91, 2 at 1.97 and 2 at 2.13 Å) [PuO₆ octahedron, uneven bonds]", "O1": "1 Pu at 1.76 Å and 1 Tl at 2.86 Å", "O2": "2 Pu at 2.13 Å (133° apart) and 2 Tl at 2.69 and 2.95 Å", "O3": "2 Pu at 1.97 and 2.28 Å (141° apart) and 1 Tl at 3.01 Å", "O4": "1 Cu at 1.90 Å, 1 Pu at 1.91 Å and 1 Tl at 3.19 Å"}, "shortest_distances_of_other_pairs_Å": {"Cu–Pu": 3.45, "Tl–Pu": 3.86, "Pu–Pu": 3.92, "Tl–Tl": 3.99}, "lowest_mixture_of_other_formulas": [{"formula": "PuO2", "space_group": "Fm-3m", "share_of_atoms": 0.5, "formation_energy_eV_per_atom": -3.581, "structure_is_from": "the Materials Project"}, {"formula": "Tl2O3", "space_group": "Ia-3", "share_of_atoms": 0.208, "formation_energy_eV_per_atom": -0.783, "structure_is_from": "the Materials Project"}, {"formula": "TlCu2O4", "space_group": "I4_1/a", "share_of_atoms": 0.194, "formation_energy_eV_per_atom": -0.745, "structure_is_from": "our own calculations"}, {"formula": "O2", "space_group": "C2/m", "share_of_atoms": 0.097, "formation_energy_eV_per_atom": -0.028, "structure_is_from": "the Materials Project"}], "energy_above_that_mixture_meV_per_atom": 120}, "structure": {"cell": {"a": 11.385, "b": 7.833, "c": 7.621, "beta": 118.84}, "sites": [["Tl", "4i", 0.4198, 0, 0.7026], ["Cu", "2a", 0, 0, 0], ["Pu", "2c", 0, 0, 0.5], ["Pu", "4e", 0.25, 0.25, 0], ["O", "4i", 0.1356, 0, 0.4503], ["O", "4i", 0.3248, 0, 0.0011], ["O", "8j", 0.102, 0.2124, 0.7275], ["O", "8j", 0.1355, 0.1704, 0.1015]], "relaxed_in": "r²SCAN", "before_relaxation": {"source": "a calculated one from the Alexandria database", "space_group": "R-3m", "cell": {"a": 7.855, "c": 17.432}, "sites": [["Tl", "6c", 0, 0, 0.3797], ["Cu", "3a", 0, 0, 0], ["Pu", "9d", 0.5, 0, 0.5], ["O", "18h", 0.1282, 0.8718, 0.9366], ["O", "18h", 0.1304, 0.8696, 0.1914]]}}, "notes_on_the_results": {"notes": ["DFT reaches this structure both by itself and after a learned potential has taken the relaxation's first steps. No distortion of lower symmetry was looked for, except any that an order of spins or orbitals brings, so the crystal may be unstable against one.", "The crystal's relaxation began in space group R-3m with 18 atoms in the primitive cell, and didn't keep that symmetry.", "Through its 7 O, Tl shares edges with 1 Tl and 4 Pu, and corners with 2 Cu and 3 Pu. Through its 4 O, Cu shares corners with 4 Tl and 4 Pu. Through its 6 O, Pu1 shares corners with 6 Tl and 4 Pu (Pu–O–Pu 141°). Through its 6 O, Pu2 shares edges with 4 Tl, and corners with 2 Cu and 4 Pu (Pu–O–Pu 133 to 141°).", "The magnetic order is undecided, since the runs disagree on how the lowest states rank.", "Against the structure on which the magnetic orders were first compared, the lowest one's relaxation strains the crystal by up to 6.6% and shifts atoms by up to 0.67 Å.", "Spin–orbit coupling changes the gap by at most a third, and on average narrows the direct gaps by under a third of the least one, so the bands are taken not to be inverted by it. Its band edges weren't searched for again with spin–orbit coupling, so its gap with that may be too wide."]}, "run_times": {"relaxation_and_ground_state": ["The learned potential PET-OMat, first guess at the structure, which DFT may not use (18 atoms): 9 s on 4 vCPUs (Intel Xeon).", "r²SCAN single point, 8 runs (18 atoms): from 37 s (98 k-points, light settings) to 62 s (98 k-points, spin-polarised, light settings) on 4 vCPUs (Intel Xeon), summing to 6.9 min.", "r²SCAN single point, 30 runs (spin-polarised): from 14 s (18 atoms, 128 k-points, light settings) to 5.8 min (36 atoms, 64 k-points, light settings) on 16 vCPUs, summing to 52 min.", "r²SCAN relaxation, 14 runs (spin-polarised): from 50 s (18 atoms, 4×4×4 k-mesh, 4 steps) to 46 min (36 atoms, 72 k-points, 31 steps) on 16 vCPUs, summing to 2.6 h.", "r²SCAN relaxation, unconverged (36 atoms, 75 k-points, spin-polarised, 30 steps): 58 min on 16 vCPUs (Intel Xeon).", "r²SCAN single point with band energies, 3 runs (36 atoms, spin-polarised): from 98 s (24 k-points, bands at 10 k-points) to 6.6 min (72 k-points, bands at 77 k-points) on 16 vCPUs (Intel Xeon), summing to 12 min.", "r²SCAN+SOC single point with band energies (36 atoms, 24 k-points, bands at 10 k-points): 15 min on 16 vCPUs (Intel Xeon).", "Together these used 79 vCPU-hours."]}}